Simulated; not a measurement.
{"formula": "C10H8CdN6S2", "space_group": "Cmce", "property": "orbital make-up of the electronic states", "method": {"name": "r²SCAN+rVV10, with Löwdin's projections of the states", "program": "our DFT code", "known_error": "In our tests on 61 crystals, our DFT code and VASP agreed within 0.05 eV on a centre and 1 point on a share nine times in ten, but another choice of orbitals often changes a share by 10 to 60% of itself, and typically moves a centre by 0.1 eV, or by 0.3 for an early metal's d and 0.7 for a metal's p."}, "notes": ["Our DFT code projects the states on free atoms' orbitals, made orthogonal by Löwdin's method, and our own script averages over energy, so counts and shares are approximate.", "A shell's centre is the mean energy of the middle 80% of its filled states, over all its element's atoms, and its marks are the means around their 10% and 90% points. Its count includes its share of the bonds, so a formally empty shell has one too.", "What a shell has below the lowest energy that is counted, as in the 2s bands of N, O and F, is left out, so its count can be short.", "In our tests against measurement (in arXiv:1505.05245 and arXiv:2007.11150), r²SCAN put the d states of Zn and Cd 1.6 to 3.2 eV too high.", "Energies are from the valence-band top, and states are counted down to −12 eV, or −17 for Cd 4d. A shell may have gaps between its marks, so its centre is a mean and needn't be a level. Weight in a distant band can pull a mark far out, and the centre too.", "The shares of the highest filled and the lowest empty state are means over any states that are degenerate with them. Those within 0.3 eV can differ, since a flatter band nearby can outweigh that state.", "The rest of the states lies in shells that aren't named, such as most elements' outer s, or in no orbital, as between the atoms. Most metals' empty p shells aren't projected on, so their neighbours' counts and shares take in part of that weight.", "The remaining notes are on the crystal's structure and ground state.", "The gap in r²SCAN+rVV10 is typically 20 to 30% too narrow, by our tests."], "structure": {"cell": {"a": 9.979, "b": 14.988, "c": 8.576}, "sites": [["Cd", "4a", 0, 0, 0], ["C", "8e", 0.25, 0.0363, 0.25], ["C", "8e", 0.25, 0.2147, 0.25], ["C", "8f", 0, 0.1217, 0.6983], ["C", "16g", 0.1719, 0.1665, 0.1468], ["N", "8f", 0, 0.1167, 0.8363], ["N", "16g", 0.1687, 0.0772, 0.1501], ["H", "8e", 0.25, 0.2868, 0.25], ["H", "8e", 0.25, 0.4639, 0.25], ["H", "16g", 0.1102, 0.1991, 0.0596], ["S", "8f", 0, 0.1307, 0.5114]], "relaxed_in": "r²SCAN+rVV10", "starting_structure": "a measured one from the Crystallography Open Database"}, "values": {"filled_shells": {"Cd 4d": {"electrons_per_atom": 9.9, "centre_eV": -7.03, "lower_mark_eV": -7.9, "upper_mark_eV": -5.1}, "C 2p": {"electrons_per_atom": 2.3, "centre_eV": -5.27, "lower_mark_eV": -8.7, "upper_mark_eV": -2.4}, "N 2p": {"electrons_per_atom": 3.4, "centre_eV": -4.04, "lower_mark_eV": -7.7, "upper_mark_eV": -0.9}, "H 1s": {"electrons_per_atom": 0.6, "centre_eV": -6.39, "lower_mark_eV": -9.1, "upper_mark_eV": -3.4}, "S 3p": {"electrons_per_atom": 4.3, "centre_eV": -1.68, "lower_mark_eV": -5.6, "upper_mark_eV": -0.1}}, "shares_within_0.3_eV_of_the_valence_band_top_percent": {"S 3p": 67, "N 2p": 27, "C 2p": 2, "Cd 4d": 1, "the rest": 2}, "shares_within_0.3_eV_of_the_conduction_band_bottom_percent": {"C 2p": 61, "N 2p": 34, "the rest": 5}, "shares_of_the_highest_filled_state_percent": {"S 3p": 65, "N 2p": 28, "C 2p": 2, "Cd 4d": 2, "the rest": 3}, "shares_of_the_lowest_empty_state_percent": {"C 2p": 60, "N 2p": 35, "the rest": 5}}, "ground_state": {"method": "r²SCAN+rVV10", "program": "our DFT code", "energy_above_hull_meV_per_atom": 245, "magnetic_order": "none"}, "notes_on_the_results": {"notes": ["The remaining notes are on the crystal's structure and ground state.", "Its volume ends 6% smaller than in the measured structure from which it began. The calculation leaves out thermal and zero-point expansion."]}, "run_times": {"this_property": ["Our DFT code, r²SCAN+rVV10 single point with density of states (54 atoms, 3×3×3 k-mesh, 7×7×7 k-mesh for the density of states): 54 s on 16 vCPUs (AMD EPYC)."]}}